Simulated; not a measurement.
{"formula": "CaAu2", "space_group": "P6_3/mmc", "property": "optical response and colour of a metal", "method": {"name": "r²SCAN", "program": "dft", "known_error": "In our tests on 21 metals, its reflectance near 633 nm missed the measured one by 4 percentage points in the median, but by 19 to 28 in copper, TiN and AuAl₂, and in an earlier test by 38 in VN."}, "notes": ["The spectrum is that of independent particles, without local fields or spin–orbit coupling. The free electrons' damping isn't calculated, but taken as 0.1 eV. The transitions between bands are smeared by 0.1 eV, and their lifetimes, which would smooth peaks and dips, are left out.", "A reflectance is a flat surface's at normal incidence, and the colour is that of its mirror reflection in daylight. They and ε are means over polarisations. The film is free-standing and has that mean ε, and the sunlight is AM1.5G. The sphere is far smaller than the wavelength, and a value for a range is a mean over photon energy. The dip is the lowest clear local minimum from 390 to 750 nm, and its place is only rough.", "r²SCAN puts the filled d bands of Au too high, so any transitions from them begin too low, in a true metal by some tenths of an eV.", "The lowest plasmon is taken as the first energy at which ε₁ rises through zero with an ε₂ under 2, or under 5 if that zero is sharp. The strongest peak of energy loss can lie far higher. Over 8 eV ε₁ often grazes zero, so the plasmon can be many eV wide, and another zero could have counted. Its energy hasn't been tested against measurement."], "structure": {"cell": {"a": 4.677, "c": 7.157}, "sites": [["Ca", "2b", 0, 0, 0.25], ["Au", "4f", "1/3", "2/3", 0.027]], "relaxed_in": "r²SCAN", "starting_structure": "a calculated one from the Alexandria database"}, "values": {"unscreened_plasma_energy_of_free_electrons_eV": 5.37, "least_unscreened_plasma_energy_over_polarisations_eV": 4.62, "polarisation_of_plasmon_and_onset": "across c", "lowest_plasmon_eV": 8.43, "interband_onset_eV": null, "reflectance_percent": {"450 nm": 53, "550 nm": 53, "633 nm": 48, "650 nm": 47}, "permittivity_at_633_nm": {"ε1": -4.2, "ε2": 15}, "dip_in_reflectance": {"wavelength_nm": 710, "reflectance_percent": 44}, "interband_ε2": {"0.5 eV": 11, "0.75 eV": 7.6, "1 eV": 16, "1.25 eV": 7.5, "1.5 eV": 7.6, "2 eV": 13, "3 eV": 9.2, "5 eV": 4.7}, "plasmonic_quality_−ε1/ε2_at_633_nm": 0.29, "colour_CIELAB": {"L*": 78, "a*": -5, "b*": 0, "C*": 5}, "sunlight_absorbed_by_an_opaque_piece_percent": 42, "daylight_through_a_10_nm_film_percent": 37, "width_of_hyperbolic_range_eV": 0.0, "absorption_of_a_small_sphere_in_water_um2_per_um3": {"400 to 700 nm": 22, "700 to 1350 nm": 12}, "mean_interband_ε2_from_800_to_2500_nm": 10}, "ground_state": {"method": "r²SCAN", "program": "dft", "energy_above_hull_meV_per_atom": 14, "magnetic_order": "none"}, "notes_on_the_results": {"notes": ["The free electrons' plasma energy is 5.37 eV (5.7 across c and 4.6 along c). The plasmon is given for light polarised across c, where the crystal conducts best. That polarisation's ε₁ first rises through zero at 1.44 eV, but with an ε₂ of 9.2 that is too damped to count as a plasmon. The lowest zero that is sharp, or has little loss, is the plasmon at 8.43 eV. By axis, the lowest plasmons are: none under 8 eV (a zero at 1.44 eV is too damped) across c and 1.69 eV along c.", "Up to 8 eV, the mean ε₂ of the transitions between bands has local peaks of 22 at 0.9 eV, 18 at 1.8 eV and 3.0 at 7.6 eV. For light polarised across c, the ε₂ of the transitions between bands is already over 1 at 0.3 eV, the lowest energy that is looked at, so no onset is given. A clear window, in which it stays under 1 just above the plasmon, is looked for only where the plasmon lies under 5 eV.", "At 633 nm, by axis, ε is −8.9 + 21i across c and 5.0 + 1.8i along c. Depending on the polarisation, it reflects 64% across c and 16% along c, a contrast of 47 points by the unrounded values.", "Between 0.5 and 5 eV, a small sphere of it in water absorbs with its most prominent peak at 1.51 eV, where its cross-section for each volume is 21 μm² per μm³ and ε is −3.4 + 3.6i for the polarisation that absorbs most. By 5 eV that cross-section has risen further, to 85. The sphere's plasmon needs ε₁ near −3.5 and a small ε₂.", "From 6.37 eV to 7.68 eV, ε₁ is negative for one polarisation and positive for another, and that is the widest of several such stretches. But to count as hyperbolic it has to be larger in size than ε₂ in both, and no such range is 0.05 eV wide. Within that stretch it comes nearest at 7.52 eV, where ε is −0.58 + 2.4i across c and 1.0 + 4.3i along c.", "The remaining notes are on the crystal's structure and ground state.", "The crystal lies 14 meV per atom above another structure of this formula, a measured one (COD 1510368) in space group Imma."]}, "run_times": {"this_property": ["r²SCAN single point with independent-particle optics (6 atoms, 486 k-points, 99 bands, k·p interpolation between the k-points): 62 s on 4 vCPUs (AMD EPYC)."]}}